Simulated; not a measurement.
{"formula": "UZr2F12", "space_group": "C2/m", "property": "electric field gradients and quadrupole couplings", "method": {"name": "r²SCAN+U (U = 1 eV on uranium)", "program": "dft", "known_error": "In our tests on 74 crystals, none a known magnet or with a U, 83 quadrupole couplings lay typically 10% from the measured ones, but small ones can be far off, and in four salts with nearly degenerate d orbitals Fe's Mössbauer splittings were mostly 1.6 to 3 times too large."}, "notes": ["The gradients are for atoms at rest. Vzz is the tensor's principal value of largest size. A coupling is the size of eQVzz/h, for the isotope's tabulated quadrupole moment Q (Stone, IAEA, INDC(NDS)-0833, 2021). A site's number counts its element's sites in the structure's order.", "Spin–orbit coupling is left out, which can move the gradients at and beside U. In our tests it moved some heavy elements' by next to nothing, and Bi's in Bi₂Se₃ by over half.", "The gradients are those of the magnetic state, whose order, uneven filling of the orbitals or slight distortion can give a site a gradient or an asymmetry that the structure's symmetry forbids. Where it makes a site's atoms differ, the largest is given. An NQR line leaves out the hyperfine field of that order, which would split it.", "The remaining notes are on the crystal's structure and ground state.", "The ground state's moments on uranium are the spins alone, without the orbital moments that spin–orbit coupling brings. The real moments on uranium, and their order, may be quite different, or they may vanish.", "In our tests on UO₂, CeO₂ and CeF₃, the gap in r²SCAN+U was about 1 to 3 eV too narrow (against the measured gaps in Chen and Kaltsoyannis, J. Phys. Chem. C 126, 11426, 2022; Lukens et al., Chemical Science, 2023; and Itoh et al., Journal of Luminescence, 2009).", "With spin–orbit coupling a gap in r²SCAN+U is usually too narrow, so it needn't be nearer the real one than the gap without.", "r²SCAN+U can choose the wrong magnetic order, or give one to a crystal that really has none."], "caution": "The crystal's structure or ground state is in some doubt; see the notes after the results.", "structure": {"cell": {"a": 12.528, "b": 10.399, "c": 7.861, "beta": 128.38}, "sites": [["U", "4g", 0, 0.2209, 0], ["Zr", "4i", 0.1888, 0, 0.568], ["Zr", "4i", 0.3506, 0, 0.2232], ["F", "2a", 0, 0, 0], ["F", "2c", 0, 0, 0.5], ["F", "4h", 0, 0.3866, 0.5], ["F", "4i", 0.2234, 0, 0.8602], ["F", "4i", 0.2871, 0, 0.4256], ["F", "8j", 0.0659, 0.3713, 0.8668], ["F", "8j", 0.0761, 0.1407, 0.3298], ["F", "8j", 0.1844, 0.3488, 0.2825], ["F", "8j", 0.2085, 0.1458, 0.1064]], "relaxed_in": "r²SCAN+U (U = 1 eV on uranium)", "starting_structure": "a guess, made by putting other elements into another crystal's structure, and relaxing or resizing it with learned potentials"}, "values": {"sites": {"U": {"Vzz_1e21_V_per_m2": null}, "Zr1": {"Vzz_1e21_V_per_m2": -3.06, "asymmetry": 0.24, "Vzz_axis": "at 58° to its shortest bond (to F)", "isotope": "91Zr", "quadrupole_coupling_size_MHz": 13.0, "highest_NQR_line_MHz": 3.87}, "Zr2": {"Vzz_1e21_V_per_m2": -2.49, "asymmetry": 0.78, "Vzz_axis": "along b", "isotope": "91Zr", "quadrupole_coupling_size_MHz": 10.6, "highest_NQR_line_MHz": 2.9}, "F1": {"Vzz_1e21_V_per_m2": 8.81, "asymmetry": 0.15}, "F2": {"Vzz_1e21_V_per_m2": 10.6, "asymmetry": 0.43}, "F3": {"Vzz_1e21_V_per_m2": 7.29, "asymmetry": 0.69}, "F4": {"Vzz_1e21_V_per_m2": 10.1, "asymmetry": 0.04}, "F5": {"Vzz_1e21_V_per_m2": 10.7, "asymmetry": 0.11}, "F6": {"Vzz_1e21_V_per_m2": 9.38, "asymmetry": 0.34}, "F7": {"Vzz_1e21_V_per_m2": 7.62, "asymmetry": 0.24}, "F8": {"Vzz_1e21_V_per_m2": 8.28, "asymmetry": 0.33}, "F9": {"Vzz_1e21_V_per_m2": 8.22, "asymmetry": 0.24}}}, "ground_state": {"method": "r²SCAN+U", "program": "dft", "energy_above_hull_meV_per_atom": 0, "magnetic_order": "antiferromagnetic", "kind_of_order_is_decided_in_this_method": false}, "notes_on_the_results": {"notes": ["In 10²¹ V/m², Vzz comes out as −15.0 (asymmetry 0.80) at U. That isn't given as a value, since the f shell may be partly filled, and this calculation can't be relied on for which of its orbitals are filled.", "The remaining notes are on the crystal's structure and ground state.", "The magnetic order is undecided, since the lowest states are too close to rank with confidence.", "The gap depends on the order: in r²SCAN+U and on the same k-points, another state, with a net moment of 2.0 μB per formula unit, has a gap that is 0.07 eV narrower.", "The electrons with a U may settle in several states, and this is the lowest that a search found in this cell."]}, "run_times": {"this_property": ["r²SCAN+U single point with electric field gradients (30 atoms, 96 k-points, spin-polarised): 2.3 min on 16 vCPUs (Intel Xeon)."]}}